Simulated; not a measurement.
{"formula": "ZnS", "space_group": "P6_3mc", "property": "relaxed structure and ground state", "method": {"name": "r²SCAN+D4", "program": "dft", "in_general": "The crystal is relaxed with density functional theory in a plane-wave PAW code, using r²SCAN+D4, with spin. That is r²SCAN, a meta-GGA functional, with the D4 correction for dispersion forces. DFT starts from a learned potential's guess (PET-MAD or PET-OMat) where that lies near the starting structure, and from the starting structure too where the guess goes far. A few collinear magnetic orders are tried wherever a moment survives, and the relaxation keeps the starting symmetry unless such an order lowers it. All this is at 0 K, for perfectly ordered crystals, without zero-point energy, spin–orbit coupling or a Hubbard U. D4 adds an attraction between pairs of atoms, whose strength goes by their elements, their numbers of neighbours and their estimated charges, and a term for triples. For many elements the pairs' strength can change abruptly with the number of neighbours, which put steps of up to 40 meV per atom in the energies of their measured crystals as we scaled the cells. Such steps turned up with Be, Na, Mg, K, Ca, Cr, Mn, Fe, Co, Ni, Rb, Sr, Tc, Ru, Pd, In, Sn, Cs, Ba, Eu, Re, Os, Tl and Pb, though seldom with some of them. Smaller ones, of up to about 7 meV per atom, also turned up with some of the other elements, most often Mo and W."}, "values": {"volume_Å3_per_atom": 19.37, "density_g_per_cm3": 4.18, "formation_energy_eV_per_atom": -0.987, "band_gap_eV": 2.83, "least_direct_gap_eV": 2.83, "magnetic_order": "none"}, "structure": {"cell": {"a": 3.792, "c": 6.222}, "sites": [["Zn", "2b", "1/3", "2/3", 0], ["S", "2b", "1/3", "2/3", 0.3742]], "relaxed_in": "r²SCAN+D4", "starting_structure": "a measured one from the Crystallography Open Database", "before_relaxation": {"space_group": "P6_3mc", "cell": {"a": 3.823, "c": 6.261}, "sites": [["Zn", "2b", "1/3", "2/3", 0], ["S", "2b", "1/3", "2/3", 0.3748]]}}, "measured": ["Measured at an unlisted temperature: a = 3.823 Å and c = 6.261 Å (Kisi and Elcombe, Acta Crystallographica C, 1989; COD 1100044). The relaxed volume is 2.2% smaller. In the measured cell, the relaxed fractional coordinates put every atom within 0.01 Å of its measured place."], "notes_on_the_results": {"notes": ["Relaxed ZnS: space group P6_3mc, 4 atoms in the primitive cell, 19.37 Å³ per atom, 4.18 g/cm³", "Neighbours: Zn has 4 S (3 at 2.32 and 1 at 2.33 Å) [ZnS₄ tetrahedron]. S has 4 Zn (3 at 2.32 and 1 at 2.33 Å). The shortest Zn–Zn distance is 3.79 Å.", "Formation energy: −0.987 eV per atom, from hcp Zn (space group P6_3/mmc) and orthorhombic S₈ (space group Fddd).", "Magnetism: no moments survive from a start with parallel spins.", "Band gap (r²SCAN+D4): 2.83 eV, direct, at Γ."]}, "run_times": {"this_calculation": ["r²SCAN+D4 single point, 2 runs (4 atoms): 4 s (600 k-points) and 16 s (144 k-points, spin-polarised) on 4 vCPUs (Intel Xeon).", "r²SCAN+D4 relaxation (4 atoms, 144 k-points, 4 steps): 47 s on 4 vCPUs (Intel Xeon).", "r²SCAN+D4 single point with band energies, 2 runs (4 atoms, 144 k-points): 14 s (bands at 88 k-points) and 15 s (bands at 3 k-points) on 4 vCPUs (Intel Xeon).", "Together these used 6.4 vCPU-minutes."]}}